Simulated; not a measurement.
{"formula": "LiScPdGe", "space_group": "F-43m", "property": "relaxed structure and formation energy", "method": {"name": "r²SCAN", "program": "dft", "known_error": "On alloys and other crystals with few anions or none in our tests, it missed measured formation enthalpies by 0.05 eV per atom and volumes by 1.5% on average. Its competing phases and elements may have used any of our builds. Put on one zero, their energies agreed within 0.13 meV per atom in nine of ten, but about one magnetic run in fifty ended in another state."}, "notes": ["A learned potential took the relaxation's first steps, and DFT finished it. No distortion of lower symmetry was looked for, except any that an order of spins or orbitals brings, so the crystal may be unstable against one.", "The hull is built from a list of measured and predicted phases of these elements, in the same method. Most of those were relaxed by a learned potential and then loosely by DFT, which in a few left the potential's cell as it was.", "In our tests the cohesive energies of 22 transition metals missed by 0.4 eV per atom on average, and a compound carries its elements' errors in proportion.", "Our list of phases has no other structure of this formula, so none was compared.", "In an intermetallic compound, boride, carbide or silicide of a transition metal, the gap in r²SCAN can be too wide as well as too narrow."], "caution": "Some of these results are doubtful; see the notes after them.", "values": {"formation_energy_eV_per_atom": -0.792, "energy_above_hull_meV_per_atom": 0, "cohesive_energy_eV_per_atom": 4.19, "band_gap_eV": 0.68, "gap_is_direct": false, "least_direct_gap_eV": 1.14, "density_g_per_cm3": 6.27, "volume_Å3_per_atom": 15.28, "magnetic_order": "none", "dimensions_of_bonding": 3, "is_polar": false, "nearest_neighbours_Å": {"Li–Ge": 2.71, "Li–Sc": 2.71, "Sc–Pd": 2.71}, "neighbours": {"Li": "4 Sc at 2.71 Å, 4 Ge at 2.71 Å and 6 Pd at 3.13 Å", "Sc": "4 Li at 2.71 Å, 4 Pd at 2.71 Å and 6 Ge at 3.13 Å", "Pd": "4 Sc at 2.71 Å, 4 Ge at 2.71 Å and 6 Li at 3.13 Å", "Ge": "4 Li at 2.71 Å, 4 Pd at 2.71 Å and 6 Sc at 3.13 Å"}, "lowest_mixture_of_other_formulas": [{"formula": "ScPdGe", "space_group": "P-62m", "share_of_atoms": 0.424, "formation_energy_eV_per_atom": -0.973, "structure_is_from": "the Materials Project"}, {"formula": "Li15Ge4", "space_group": "I-43d", "share_of_atoms": 0.206, "formation_energy_eV_per_atom": -0.357, "structure_is_from": "the Materials Project"}, {"formula": "LiScGe", "space_group": "P-62m", "share_of_atoms": 0.196, "formation_energy_eV_per_atom": -0.742, "structure_is_by_analogy": true}, {"formula": "LiSc2Pd5", "space_group": "Pbam", "share_of_atoms": 0.174, "formation_energy_eV_per_atom": -0.843, "structure_is_by_analogy": true}], "energy_above_that_mixture_meV_per_atom": -14}, "structure": {"cell": {"a": 6.253}, "sites": [["Li", "4a", 0, 0, 0], ["Sc", "4c", 0.25, 0.25, 0.25], ["Pd", "4b", 0.5, 0.5, 0.5], ["Ge", "4d", 0.75, 0.75, 0.75]], "relaxed_in": "r²SCAN", "before_relaxation": {"source": "a calculated one from the Open Quantum Materials Database", "space_group": "F-43m", "cell": {"a": 6.29}, "sites": [["Li", "4a", 0, 0, 0], ["Sc", "4c", 0.25, 0.25, 0.25], ["Pd", "4b", 0.5, 0.5, 0.5], ["Ge", "4d", 0.75, 0.75, 0.75]]}}, "notes_on_the_results": {"notes": ["With a gap as narrow as this crystal's, r²SCAN can put the wrong valley lowest, as it does in Ge.", "The formation energy is relative to bcc Li, hcp Sc (ferromagnetic in r²SCAN, unlike the real metal; the moments lower that metal by about 40 meV per Sc atom), fcc Pd (ferromagnetic in r²SCAN, unlike the real metal; the moments lower that metal by about 10 meV per Pd atom) and diamond Ge.", "No moments survive from a start with parallel spins.", "The band gap is indirect, from a point near k = (0.22, 0.22, 0) to a point near k = (0.44, 0, 0). The least direct gap lies at a point near k = (0.26, 0.16, 0). Here k is in the reciprocal axes of the conventional cell."]}, "run_times": {"relaxation_and_ground_state": ["The learned potential PET-MAD, first guess at the structure, which DFT may not use (4 atoms): 10 s on 4 vCPUs (Intel Xeon).", "r²SCAN single point, 3 runs (4 atoms): from 3 s (5×5×5 k-mesh, spin-polarised) to 5 s (864 k-points) on 4 vCPUs (AMD EPYC), summing to 12 s.", "r²SCAN relaxation (4 atoms, 7×7×7 k-mesh, 5 steps): 5 s on 4 vCPUs (AMD EPYC).", "r²SCAN single point with band energies, 3 runs (4 atoms, 7×7×7 k-mesh): from 4 s (bands at 74 k-points) to 4 s (bands at 25 k-points) on 4 vCPUs (AMD EPYC), summing to 12 s.", "Together these used 2.6 vCPU-minutes."]}}